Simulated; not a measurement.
{"formula": "Ta4ZnSiC2", "space_group": "P-6m2", "property": "electric field gradients and quadrupole couplings", "method": {"name": "r²SCAN", "program": "dft", "known_error": "In our tests on 74 crystals, 83 quadrupole couplings of various elements lay typically 10% from the measured ones, and within 25% four times in five, though small ones can be far off."}, "notes": ["The gradients are for atoms at rest. Vzz is the tensor's principal value of largest size. A coupling is the size of eQVzz/h, for the isotope's tabulated quadrupole moment Q (Stone, IAEA, INDC(NDS)-0833, 2021). A site's number counts its element's sites in the structure's order.", "Spin–orbit coupling is left out, which can move the gradients at and beside Ta. In our tests it moved some heavy elements' by next to nothing, and Bi's in Bi₂Se₃ by over half."], "caution": "Some of these results are doubtful; see the notes after them.", "values": {"sites": {"Ta1": {"Vzz_1e21_V_per_m2": 1.25, "asymmetry": 0.0, "isotope": "181Ta", "quadrupole_coupling_size_MHz": 95.5, "highest_NQR_line_MHz": 20.5}, "Ta2": {"Vzz_1e21_V_per_m2": 7.86, "asymmetry": 0.0, "isotope": "181Ta", "quadrupole_coupling_size_MHz": 603, "highest_NQR_line_MHz": 129}, "Zn": {"Vzz_1e21_V_per_m2": -8.23, "asymmetry": 0.0, "Vzz_axis": "along c", "isotope": "67Zn", "quadrupole_coupling_size_MHz": 24.3, "highest_NQR_line_MHz": 7.29}, "Si": {"Vzz_1e21_V_per_m2": -4.09, "asymmetry": 0.0}, "C": {"Vzz_1e21_V_per_m2": 0.05, "asymmetry": 0.0}}}, "structure": {"cell": {"a": 3.175, "c": 12.829}, "sites": [["Ta", "2g", 0, 0, 0.3537], ["Ta", "2h", "1/3", "2/3", 0.1677], ["Zn", "1a", 0, 0, 0], ["Si", "1d", "1/3", "2/3", 0.5], ["C", "2i", "2/3", "1/3", 0.2579]], "relaxed_in": "r²SCAN", "starting_structure": "a calculated one from the Open Quantum Materials Database"}, "ground_state": {"method": "r²SCAN", "program": "dft", "energy_above_hull_meV_per_atom": 120, "magnetic_order": "none"}, "notes_on_the_results": {"notes": ["At Ta1, Ta2, Si and C, a coarser mesh of k-points may change the gradient by up to a quarter, or by 0.04 × 10²¹ V/m² where it is small."]}, "run_times": {"this_property": ["r²SCAN single point with electric field gradients (8 atoms, 4,732 k-points): 15 s on 16 vCPUs (AMD EPYC).", "r²SCAN single point with electric field gradients (8 atoms, 2,000 k-points): 19 s on 4 vCPUs (AMD EPYC).", "Together these used 5.3 vCPU-minutes."]}}